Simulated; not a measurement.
{"formula": "YTe", "space_group": "Fm-3m", "property": "Bader charges", "method": {"name": "r²SCAN+rVV10, with Bader's analysis of the density", "program": "our DFT code", "known_error": "In our tests on over 100 crystals, our DFT code's and VASP's mean charges of an element differed by 0.01 e in the median, and by about 0.3 e at most, in perchlorates, where our DFT code's match a calculation with all the electrons."}, "notes": ["A Bader charge is not an oxidation state: in a salt it's usually smaller, and in an alloy it also counts how the atoms share the space.", "Our own script averages the atoms' charges, and gives any maximum of the density on a bond between two like atoms of a non-metal or metalloid to those atoms.", "Electrons between the atoms, as in an electride, count as an atom's unless the density has a maximum there.", "The values leave out spin–orbit coupling.", "The remaining notes are on the crystal's structure and ground state.", "A real form can lie above another if it is made at high pressure or temperature. DFT can also misrank two forms, as r²SCAN puts rutile above anatase, and hcp Co above bcc."], "caution": "The crystal's structure or ground state is in some doubt; see the notes after the results.", "structure": {"cell": {"a": 6.138}, "sites": [["Y", "4a", 0, 0, 0], ["Te", "4b", 0.5, 0.5, 0.5]], "relaxed_in": "r²SCAN+rVV10", "starting_structure": "a measured one from the Crystallography Open Database"}, "values": {"mean_charges_e": {"Y": 1.62, "Te": -1.62}, "mean_basin_volumes_Å3": {"Y": 17.3, "Te": 40.5}}, "ground_state": {"method": "r²SCAN+rVV10", "program": "our DFT code", "energy_above_hull_meV_per_atom": 35, "magnetic_order": "none"}, "notes_on_the_results": {"notes": ["The remaining notes are on the crystal's structure and ground state.", "The crystal lies 35 meV per atom above another structure of this formula, one built by analogy with a form of ScTe, in space group P6_3/mmc."]}, "run_times": {"this_property": ["Our DFT code, r²SCAN+rVV10 single point with Bader charges (2 atoms, 15×15×15 k-mesh): 5 s on 4 vCPUs (AMD EPYC)."]}}